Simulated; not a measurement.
{"formula": "Cr2ZrTe4", "space_group": "C2/m", "property": "Bader charges", "method": {"name": "r²SCAN+rVV10, with Bader's analysis of the density", "program": "our DFT code", "known_error": "In our tests on over 100 crystals, our DFT code's and VASP's mean charges of an element differed by 0.01 e in the median, and by about 0.3 e at most, in perchlorates, where our DFT code's match a calculation with all the electrons."}, "notes": ["Sites are numbered by element in the order of the structure's list, and are given only where an element's atoms differ by 0.05 e or more.", "A Bader charge is not an oxidation state: in a salt it's usually smaller, and in an alloy it also counts how the atoms share the space.", "Our own script averages the atoms' charges, and gives any maximum of the density on a bond between two like atoms of a non-metal or metalloid to those atoms.", "Electrons between the atoms, as in an electride, count as an atom's unless the density has a maximum there.", "The values leave out spin–orbit coupling.", "The remaining notes are on the crystal's structure and ground state.", "r²SCAN+rVV10 can give a metal moments that are too large, or that the real one lacks, and can choose the wrong order.", "r²SCAN puts the magnetic metals Cr, Fe and Co too low in energy beside many of their compounds, so this crystal's energy above the hull may be too high."], "values": {"mean_charges_e": {"Cr": 0.95, "Zr": 1.6, "Te": -0.87}, "charges_of_unlike_sites_e": {"Te1": -0.8, "Te2": -0.94}, "mean_basin_volumes_Å3": {"Cr": 12.9, "Zr": 15.8, "Te": 35.6}}, "structure": {"cell": {"a": 14.764, "b": 3.978, "c": 7.104, "beta": 118.1}, "sites": [["Cr", "4i", 0.257, 0, 0.2767], ["Zr", "2a", 0, 0, 0], ["Te", "4i", 0.1261, 0, 0.4567], ["Te", "4i", 0.3641, 0, 0.0338]], "relaxed_in": "r²SCAN+rVV10", "starting_structure": "a calculated one from the Alexandria database"}, "ground_state": {"method": "r²SCAN+rVV10", "program": "our DFT code", "energy_above_hull_meV_per_atom": 35, "magnetic_order": "ferromagnetic"}, "run_times": {"this_property": ["Our DFT code, r²SCAN+rVV10 single point with Bader charges (7 atoms, 512 k-points, spin-polarised): 44 s on 16 vCPUs (AMD EPYC)."]}}